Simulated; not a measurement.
{"step": "SiH2N(CH3)2* → SiHN(CH3)2* + H*", "face": "CoSi₂(111)", "about": "Part of a network of reactions for the thermal atomic layer deposition of CoSi2 on itself. The slab was cut from the crystal at rev-vdW-DF2's lattice (a = 5.349 Å), and is 10.7 Å thick, with its lowest 50% of atoms held and Si outermost. In rev-vdW-DF2 it had the lowest surface energy of 18 endings of 9 low-index faces that aren't polar, each in its smallest cell, at chemical potentials midway between those of the film's equilibria with its two neighbouring solids. In rev-vdW-DF2's tests of this slab with Cl, CO and an adatom, a finer k-mesh than the energies' moved an energy of adsorption by up to 0.02 eV (1.6%), a wider cell (where the site was the same) by 0.01 eV (1.2%), and more held layers by 0.09 eV (7.5%), where the percentages are of those energies' mean size.", "method": "Plane-wave PAW DFT in our DFT code. rev-vdW-DF2 made the structures and vibrations, from starts that learned potentials proposed, and r²SCAN+rVV10, optB88-vdW and RPBE are single points on those structures. optB88-vdW is close kin to rev-vdW-DF2, so their agreement shows little, and RPBE has no dispersion, so it binds large fragments too weakly. A star marks what is adsorbed. Each fragment is alone in its cell on a clean face, where a film that grows is crowded and rough. Energies are electronic, with no zero-point energy unless they say so. The slab is Co36Si72, with its lowest 54 atoms held, in a cell of 1.12 nm² by 30 Å, with a dipole correction. Its k-mesh is 2×2 shifted for structures and 3×3 shifted for energies, which are extrapolated from a Gaussian smearing of 0.2 eV. Each energy had a search for lower electronic states. rev-vdW-DF2's also tested for a magnet, and the other methods have spin only where it found one. Wavenumbers are with the slab held still, so by the reduced mass the stretch of a bond to one of its atoms is too low, by up to about half where that atom is much the lighter. Reactants and products are each at their lowest found, and apart, from runs that aren't among those timed here. Atoms count as bonded within 1.22 times the sum of their covalent radii plus 0.1 Å, and hollows of different stacking aren't told apart.", "search": "The learned potential PET-MAD began 18 scans and 40 guesses with the bonds half made, and refined the lowest, which it also tried at 24 other places. Another learned potential climbed from 32 copies of the lowest tops. DFT tried 1 of the lowest paths, and a lower one may exist. Moves between sites and conformers are taken to be faster than the step. One calculator jumped between all these structures, which is the likely cause of any warning on its trajectory's energy.", "known_errors": ["Against 15 barriers of small molecules on Ru, Rh, Ir and NiAl, derived from measurements (three are those of functionals that match molecular beams, one of them RPBE), the mean absolute error was 0.41 eV (46% of the mean size) in rev-vdW-DF2, 0.50 (55%) in r²SCAN+rVV10, 0.35 (39%) in optB88-vdW and 0.16 (18%) in RPBE. On average rev-vdW-DF2 put the 7 from the gas 0.56 eV (77%) too low, the 5 splittings on the surface 0.29 eV (31%) too low and the 3 recombinations 0.28 eV (22%) too high. In rev-vdW-DF2, 29 differences between them of over 0.2 eV (0.87 on average) were 58% off, and 86% had the right sign. So rev-vdW-DF2 missed our pass mark (0.2 eV and 25%, with differences under 50% off and 85% right in sign). RPBE met it. Trends between faces are barely tested. No measured case had a halogen, a precursor or a large ligand, or was on Mo or a silicide.", "A random 162 steps were searched again on PET-MAD alone, about three times as hard and from another seed. In rev-vdW-DF2 its top was over 0.1 eV lower (about 14% of a typical barrier) in 24, and that much higher in 11. Only 10 of the lower ones were converged saddles that lead to the products, and those were at most 0.5 eV lower.", "As a test of the program alone, VASP made r²SCAN+rVV10 single points on the same structures for 1099 steps of smaller fragments without spin. Its barriers differed from our DFT code's by a mean 0.004 eV (0.6% of their mean size), and by at most 0.03."], "outcome": "The top is a saddle that was converged on DFT's forces, with a negative curvature along its mode. DFT relaxations from its two sides gave the structures before and after it. Those could stop at 0.05 eV/Å, so either may be a shelf and no true minimum.", "top_above_the_reactants_eV": {"rev-vdW-DF2": 0.6, "r²SCAN+rVV10": 0.56, "optB88-vdW": 0.64, "RPBE": 0.59, "range": "0.08 eV, 13% of their mean size (0.08 eV without RPBE)"}, "reaction_energy_eV": {"rev-vdW-DF2": 0.05, "r²SCAN+rVV10": -0.06, "optB88-vdW": 0.11, "RPBE": 0.03, "range": "0.17 eV, of values near zero (0.17 eV without RPBE)", "signs": "differ"}, "rates": {"about": "By transition-state theory, at kT/h over the highest in free energy of the top and the two sides, with no tunnelling, diffusion or count of equivalent paths. Where two fragments meet, a constant is per site, and is to be multiplied by both coverages. The adsorbate's atoms vibrate harmonically on a rigid slab, with imaginary modes and those under 50 cm⁻¹ raised to that, which understates the entropy of what is loosely bound.", "°C": [200, 300, 400], "forward": {"rev-vdW-DF2_zero_point_change_to_the_top_eV": -0.09, "rev-vdW-DF2_prefactor_over_the_top_at_300_°C_per_s": "7.3e+12", "log10_rate_constant_per_s": {"rev-vdW-DF2": [7.4, 8.4, 9.1], "r²SCAN+rVV10": [7.8, 8.7, 9.4], "optB88-vdW": [6.9, 8.0, 8.8], "RPBE": [7.5, 8.5, 9.2], "range": [0.9, 0.7, 0.6], "range_without_RPBE": [0.9, 0.7, 0.6]}}, "backward": {"rev-vdW-DF2_zero_point_change_to_the_top_eV": -0.03, "rev-vdW-DF2_prefactor_over_the_top_at_300_°C_per_s": "7.8e+12", "log10_rate_constant_per_s": {"rev-vdW-DF2": [7.3, 8.3, 9.0], "r²SCAN+rVV10": [6.5, 7.6, 8.5], "optB88-vdW": [7.6, 8.5, 9.2], "RPBE": [7.2, 8.3, 9.0], "range": [1.1, 0.9, 0.7], "range_without_RPBE": [1.1, 0.9, 0.7]}}}, "in_rev-vdW-DF2": {"apart": {"SiH2N(CH3)2*": "N to 1 Si; Si to 1 Co and 2 Si", "SiHN(CH3)2*": "N to 1 Si; Si to 1 Co and 3 Si", "H*": "H to 1 Co and 1 Si"}, "along_the_path": {"before": {"eV_against_the_top_on_the_structures_mesh": -0.6, "parting_Si10–H12_Å": 1.5, "bonded": "N to 1 Si; Si to 1 Co and 2 Si"}, "top": {"eV_against_the_top_on_the_structures_mesh": 0.0, "parting_Si10–H12_Å": 2.15, "bonded": "N to 1 Si; Si to 1 Co and 3 Si; H to 1 Si"}, "after": {"eV_against_the_top_on_the_structures_mesh": -0.17, "parting_Si10–H12_Å": 2.89, "bonded": "N to 1 Si; Si to 1 Co and 3 Si; H to 1 Si"}}, "at_the_top": {"bonds_to_the_slab_Å": {"N5–Si(s)": [2.06], "Si10–Co(s)": [2.14], "Si10–Si(s)": [2.58, 2.61, 2.79], "H12–Si(s)": [1.57]}, "own_bonds_Å": {"C1–N5": 1.49, "N5–C6": 1.48, "N5–Si10": 1.86, "Si10–H11": 1.5}, "bader_charge_e": -0.43, "bader_charges_e": {"C1": 0.28, "N5": -1.48, "C6": 0.28, "Si10": 1.54}, "work_function_eV": {"clean": 5.15, "with_it": 4.02}, "d_band_centre_of_the_bonded_atoms_when_clean_eV": -1.26, "largest_move_of_a_slab_atom_Å": 0.12, "wavenumbers_cm-1": "299i 86 101 174 183 217 225 239 292 295 379 412 465 554 585 731 872 1007 1071 1096 1143 1209 1386 1412 1414 1425 1434 1444 1696 2105 2923 2924 2996 2998 3016 3023", "structure_Å": "C1 0.00 0.00 2.80; H2 0.18 0.94 2.26; H3 0.96 -0.53 2.91; H4 -0.42 0.22 3.80; N5 -0.95 -0.85 2.04; C6 -1.22 -2.10 2.78; H7 -0.29 -2.67 2.90; H8 -1.64 -1.87 3.78; H9 -1.94 -2.73 2.22; Si10 -2.46 0.08 1.48; H11 -3.09 0.58 2.74; H12 -4.06 -1.35 1.64; Si(s) -0.40 -1.16 0.07; Co(s) -2.35 -0.05 -0.66; Si(s) -4.25 -1.21 0.08; Si(s) -2.28 2.21 0.05"}}, "run_times": ["a search for a fragment's poses with the learned potential PET-MAD (120 atoms): 1,013 s on 16 vCPUs (AMD EPYC).", "a search for a step's saddles with the learned potential PET-MAD (120 atoms): 1,174 s on 16 vCPUs (AMD EPYC).", "rev-vdW-DF2 search for a saddle and its ends in our DFT code, with the learned potential PET-MAD choosing the steps (120 atoms): 671 s on 16 vCPUs (AMD EPYC).", "rev-vdW-DF2 relaxation of a slab in our DFT code (108 atoms): 32 s on 16 vCPUs (AMD EPYC).", "rev-vdW-DF2 single point on a slab in our DFT code, with a search for lower electronic states, 3 runs (108 to 120 atoms): 27 to 479 s each on 16 vCPUs (AMD EPYC).", "r²SCAN+rVV10 single point on a slab in our DFT code, with a search for lower electronic states, 2 runs (108 to 120 atoms): 159 to 289 s each on 16 vCPUs (AMD EPYC).", "optB88-vdW single point on a slab in our DFT code, with a search for lower electronic states, 2 runs (108 to 120 atoms): 43 to 108 s each on 16 vCPUs (AMD EPYC).", "RPBE single point on a slab in our DFT code, with a search for lower electronic states, 2 runs (108 to 120 atoms): 38 to 75 s each on 16 vCPUs (AMD EPYC).", "searches for saddles and their ends with a learned potential, and not DFT (120 atoms): 24 s on one shared H100.", "rev-vdW-DF2 force constants of an adsorbate by finite differences in our DFT code, 2 runs (120 atoms): 848 to 1,119 s each on 16 vCPUs (AMD EPYC)."]}